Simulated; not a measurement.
{"formula": "RbSr2F6", "space_group": "Fmmm", "property": "plasma frequency and Fermi velocity", "method": {"name": "r²SCAN", "program": "The DFT code and BoltzTraP2 26.3.1", "known_error": "In our tests on 28 metals, its plasma frequencies missed the measured ones by 13% in the median and were mostly too high, most of all in the magnets Fe and FeSn, at 1.7 and 2.6 times the measured."}, "notes": ["BoltzTraP2 interpolated the bands from 562 irreducible k-points. The sums over the Fermi surface are at 300 K, without spin–orbit coupling. The plasma frequency is Drude's, unscreened. All electrons are taken to have one mean free path λ, which isn't calculated. Correlations that make electrons heavier are left out.", "These are the figures of the magnetic order that is given, and can change much with that order.", "The remaining notes are on the crystal's structure and ground state.", "r²SCAN can give a metal moments that are too large, or that the real one lacks, and can choose the wrong order."], "caution": "Some of these results are doubtful; see the notes after them.", "values": {"plasma_frequency_eV": 1.46, "rms_fermi_velocity_1e5_m_per_s": 2.43, "resistivity_times_mean_free_path_1e-16_ohm_m2": 56.3, "lowest_plasma_frequency_eV": 0.03, "highest_plasma_frequency_eV": 2.51, "resistivity_times_mean_free_path_along_best_axis_1e-16_ohm_m2": 19.0, "resistivity_times_mean_free_path_along_worst_axis_1e-16_ohm_m2": null, "spin_polarisation_of_current_percent": -100}, "structure": {"cell": {"a": 5.508, "b": 6.051, "c": 19.339}, "sites": [["Rb", "4a", 0, 0, 0], ["Sr", "8i", 0, 0, 0.325], ["F", "8f", 0.25, 0.25, 0.25], ["F", "16j", 0.25, 0.25, 0.1006]], "relaxed_in": "r²SCAN", "starting_structure": "a calculated one from the Alexandria database"}, "ground_state": {"method": "r²SCAN", "program": "dft", "energy_above_hull_meV_per_atom": 85, "magnetic_order": "ferromagnetic", "kind_of_order_is_decided_in_this_method": false}, "notes_on_the_results": {"notes": ["The plasma frequency is 2.51 eV along a, 0.25 along b and 0.03 along c, with a root mean square of 1.46.", "The resistivity times λ is 19.0 × 10⁻¹⁶ Ω m² along a, 1900 along b and over 100000 along c, with a harmonic mean of 56.3. A product of over 999 isn't given as a value, since it is only rough, and the k-mesh's noise can make it far too low.", "The mean plasma frequency is 0.01 eV for the majority spin and 1.46 eV for the minority spin, which add in squares. In these sums the two spins have 0.00 and 0.25 states per eV and atom. With one relaxation time, the current's spin polarisation is 100%, in favour of the minority spin.", "A plasma frequency under 0.2 eV may be mostly the k-mesh's noise.", "Its free electrons move almost only along one direction. Such a metal often opens a gap by a Peierls distortion, which needs a larger cell or less symmetry than the relaxation allows.", "The remaining notes are on the crystal's structure and ground state.", "The crystal's relaxation began in space group I4/mmm with 9 atoms in the primitive cell, and didn't keep that symmetry.", "The magnetic order is undecided, since the lowest states are too close to rank with confidence.", "The crystal's carriers and moments are those of holes in its anions' p bands. A functional without exact exchange spreads such holes too far, and so can a hybrid on the same symmetric structure. A real crystal would probably trap them, on single anions or in bonds between two, and not be a magnetic metal."]}, "run_times": {"this_property": ["r²SCAN single point with band energies, 5 runs (9 atoms, 576 k-points, spin-polarised): from 10 s (bands at 320 k-points) to 48 s (bands at 88 k-points) on 16 vCPUs, summing to 1.9 min.", "BoltzTraP2, band interpolation and Boltzmann transport, 3 runs (9 atoms, 5 bands): from 5 s (88 irreducible k-points) to 5 s (562 irreducible k-points) on 4 vCPUs (AMD EPYC), summing to 15 s.", "Together these used 32 vCPU-minutes."]}}